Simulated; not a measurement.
{"formula": "NaAg2SbCl6", "space_group": "R3", "property": "orbital make-up of the electronic states", "method": {"name": "r²SCAN+rVV10, with Löwdin's projections of the states", "program": "our DFT code", "known_error": "In our tests on 61 crystals, our DFT code and VASP agreed within 0.05 eV on a centre and 1 point on a share nine times in ten, but another choice of orbitals often changes a share by 10 to 60% of itself, and typically moves a centre by 0.1 eV, or by 0.3 for an early metal's d and 0.7 for a metal's p."}, "notes": ["Our DFT code projects the states on free atoms' orbitals, made orthogonal by Löwdin's method, and our own script averages over energy, so counts and shares are approximate.", "A shell's centre is the mean energy of the middle 80% of its filled states, over all its element's atoms, and its marks are the means around their 10% and 90% points. Its count includes its share of the bonds, so a formally empty shell has one too.", "Energies are from the valence-band top, and states are counted down to −12 eV, or −17 for Sb 5s, Sb 5p and Cl 3p. A shell may have gaps between its marks, so its centre is a mean and needn't be a level. Weight in a distant band can pull a mark far out, and the centre too.", "The shares of the highest filled and the lowest empty state are means over any states that are degenerate with them. Those within 0.3 eV can differ, since a flatter band nearby can outweigh that state.", "The rest of the states lies in shells that aren't named, such as most elements' outer s, or in no orbital, as between the atoms. Most metals' empty p shells aren't projected on, so their neighbours' counts and shares take in part of that weight.", "These states are calculated without spin–orbit coupling, which would split Sb 5p.", "The remaining notes are on the crystal's structure and ground state.", "r²SCAN+rVV10 puts Cu's and Ag's filled d levels too high, so such a compound's gap is typically 1 to 2 eV too narrow, and can close.", "With spin–orbit coupling a gap in r²SCAN+rVV10 is usually too narrow, so it needn't be nearer the real one than the gap without."], "structure": {"cell": {"a": 6.924, "c": 18.053}, "sites": [["Na", "3a", 0, 0, 0], ["Ag", "3a", 0, 0, 0.2024], ["Ag", "3a", 0, 0, 0.7178], ["Sb", "3a", 0, 0, 0.5088], ["Cl", "9b", 0.0109, 0.6953, 0.0993], ["Cl", "9b", 0.0376, 0.3667, 0.265]], "relaxed_in": "r²SCAN+rVV10", "starting_structure": "a calculated one from the Alexandria database"}, "values": {"filled_shells": {"Ag 4d": {"electrons_per_atom": 9.9, "centre_eV": -1.66, "lower_mark_eV": -3.3, "upper_mark_eV": -0.4}, "Sb 5s": {"electrons_per_atom": 2.0, "centre_eV": -7.33, "lower_mark_eV": -11.9, "upper_mark_eV": -0.3}, "Sb 5p": {"electrons_per_atom": 1.9, "centre_eV": null, "lower_mark_eV": null, "upper_mark_eV": -2.8}, "Cl 3p": {"electrons_per_atom": 5.5, "centre_eV": -2.75, "lower_mark_eV": -4.4, "upper_mark_eV": -0.7}}, "shares_within_0.3_eV_of_the_valence_band_top_percent": {"Cl 3p": 50, "Ag 4d": 43, "Sb 5s": 5, "the rest": 1}, "shares_within_0.3_eV_of_the_conduction_band_bottom_percent": {"Sb 5p": 55, "Cl 3p": 21, "the rest": 23}, "shares_of_the_highest_filled_state_percent": {"Cl 3p": 50, "Ag 4d": 47, "Sb 5s": 3, "the rest": 1}, "shares_of_the_lowest_empty_state_percent": {"Sb 5p": 53, "Cl 3p": 19, "Sb 5s": 1, "the rest": 28}}, "ground_state": {"method": "r²SCAN+rVV10", "program": "our DFT code", "energy_above_hull_meV_per_atom": 37, "magnetic_order": "none"}, "notes_on_the_results": {"notes": ["Part of Sb 5p lies far down, among the s bands, which pull its lower mark down to −15.0 eV, and can pull its centre too, which comes out at −5.56 eV, so neither is given as a value."]}, "run_times": {"this_property": ["Our DFT code, r²SCAN+rVV10 single point with density of states (10 atoms, 5×5×5 k-mesh, 10×10×10 k-mesh for the density of states): 44 s on 16 vCPUs (Intel Xeon)."]}}